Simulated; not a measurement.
{"formula": "HoCoO3", "space_group": "Pnma", "property": "the gap and the moments in HISS, a hybrid with two range separations", "method": {"name": "a middle-range hybrid, starting from the crystal as relaxed in r²SCAN+U (U = 2.3 eV on Co)", "program": "dft", "run_in": "HISS", "in_general": "HISS has exact exchange only at middle range (Lucero et al., 2012). Spin–orbit coupling and zero-point motion are left out. Allowing for those, in our tests it usually beat HSE06 in main-group semiconductors above 1.5 eV (tetrahedral ones mostly within 0.3), copper and silver halides, and wide-gap ionic crystals, though there it stays too narrow. Narrower gaps were too wide, and transition-metal oxides' by up to 3 eV. The DFT code gives the levels and the moments, and our own scripts find the band edges among them.", "caveats": ["The 4f electrons of Ho are held in the core, so these bands lack their levels, some of which may really lie inside a gap.", "If this gap lies between the filled and the empty d levels of Co, a hybrid may overstate it, since in pyrite HSE06 sets such levels over 1 eV farther apart than GW does (Zhang and Jiang, 2021, Front. Chem. 9, 747972).", "The authors of HISS fitted its three parameters partly to the band gaps of a small set of solids, and this crystal may have been among them.", "Our PAW files hold the 4f electrons of Ho in the core, as those of a trivalent ion, so its 4f moments and levels are left out unless a method treats that shell by name."]}, "notes": ["The 4f electrons of Ho are held in the core, so these bands lack their levels, some of which may really lie inside a gap."], "values": {"band_gap_by_HISS_in_eV": 4.15, "excess_of_the_least_direct_gap_over_the_band_gap_by_HISS_in_eV": 0.03}, "structure": {"cell": {"a": 5.403, "b": 7.334, "c": 5.105}, "sites": [["Ho", "4c", 0.0714, 0.25, 0.4805], ["Co", "4a", 0, 0, 0], ["O", "4c", 0.4725, 0.25, 0.6], ["O", "8d", 0.1991, 0.5503, 0.6935]], "relaxed_in": "r²SCAN+U (U = 2.3 eV on Co)", "starting_structure": "a measured one from the Crystallography Open Database"}, "notes_on_the_results": {"notes": ["The DFT code calculated the crystal as relaxed in r²SCAN+U, with no atom moved, in HISS, which has exact exchange only at middle range, on PBE: at most 36%, where two electrons are 0.8 Å apart, and none where they meet or are far apart.", "Band gap (HISS): 4.15 eV, indirect, from a point near k = (0, 0.2, 0.15) to Γ. At their nearest, the two edges' k-points lie 0.26 Å⁻¹ apart. The least direct gap is 4.18 eV, at a point near k = (0, 0.19, 0). If this gap lies between the filled and the empty d levels of Co, a hybrid may overstate it, since in pyrite HSE06 sets such levels over 1 eV farther apart than GW does (Zhang and Jiang, 2021, Front. Chem. 9, 747972). r²SCAN+U's own gap is 1.94 eV, from the zone-boundary point k = (0.5, 0, 0.5) to Γ, and its least direct gap is 1.97 eV. Here k is in the reciprocal axes of the conventional cell."]}, "run_times": {"this_calculation": ["HISS single point with band energies (20 atoms, 54 k-points, bands at 10 k-points): 4.3 min on 16 vCPUs (AMD EPYC)."]}}